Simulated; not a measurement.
{"formula": "Ag3PS3", "space_group": "P2_1/c", "property": "refractive index and optical absorption", "method": {"name": "r²SCAN by independent particles, moved to HSE06's gap, without excitons, local fields, phonons or spin–orbit coupling", "program": "dft", "known_error": "In our tests on 54 crystals with direct gaps over 1.2 eV, it missed the refractive index measured below the gap by 3% on average, while Abbe numbers were about a quarter too high, and absorption near the edge was often only half the measured."}, "notes": ["Local fields, which are strong in a molecule or a molecular ion, would lower the index most along its bonds, and can halve the birefringence.", "The onsets share the error of HSE06's gap. In our tests on 80 compounds of Cu or Ag, HSE06 missed the measured gap by 0.35 eV on average, and was usually too narrow.", "The remaining notes are on the crystal's structure and ground state.", "r²SCAN puts Cu's and Ag's filled d levels too high, so such a compound's gap is typically 0.6 to 1.1 eV too narrow, and can close."], "caution": "The crystal's structure or ground state is in some doubt; see the notes after the results.", "structure": {"cell": {"a": 6.429, "b": 16.624, "c": 6.178, "beta": 116.25}, "sites": [["Ag", "4e", 0.0755, 0.2464, 0.2943], ["Ag", "4e", 0.158, 0.0965, 0.6142], ["Ag", "4e", 0.3475, 0.6895, 0.1157], ["P", "4e", 0.2113, 0.5754, 0.5701], ["S", "4e", 0.1131, 0.1374, 0.0475], ["S", "4e", 0.235, 0.5609, 0.2397], ["S", "4e", 0.4566, 0.6672, 0.7606]], "relaxed_in": "r²SCAN", "starting_structure": "a guess, made by putting other elements into another crystal's structure, and relaxing or resizing it with learned potentials"}, "values": {"refractive_index_at_long_wavelengths": 2.68, "electronic_permittivity": 7.19, "refractive_index_at_589_nm": 2.96, "refractive_index_at_589_nm_by_polarisation": {"at 6° from a": 2.89, "nearly perpendicular to the ab plane": 2.95, "along b": 3.04}, "birefringence_at_long_wavelengths": 0.091, "birefringence_at_589_nm": 0.145, "abbe_number": null, "onset_of_direct_absorption_at_1_per_μm_eV": 2.59, "onset_above_band_gap_eV": 0.33, "onset_of_direct_absorption_at_10_per_μm_eV": 2.84, "direct_absorption_at_589_nm_per_μm": 0, "efficiency_of_an_ideal_solar_cell_0.5_μm_thick_by_direct_absorption_percent": 10.3}, "ground_state": {"method": "r²SCAN", "program": "dft", "energy_above_hull_meV_per_atom": 59, "magnetic_order": "none"}, "notes_on_the_results": {"notes": ["Every transition is moved up by 0.59 eV, which makes the least direct gap 2.33 eV, as in HSE06. The band gap in HSE06 is 2.26 eV, and without phonons nothing is absorbed between the two.", "The transition across r²SCAN's least direct gap, at Γ, is weak: its Kane energy 2|p|²/m is 0.08 eV, as a mean over polarisations. The first transition at that point whose mean Kane energy is 1 eV or more lies 0.97 eV higher.", "The polarisations' onsets lie close together: their spread, from where one reaches 1 per μm to where all do, is 0.06 eV.", "Up to 9 eV, the mean ε₂, smoothed by 0.1 eV, has a peak of 9.2 at 4.1 eV.", "The mean index rises by 0.3653 from 656 to 486 nm, for an Abbe number of 5.4, which doesn't count, since the crystal absorbs at or near those wavelengths.", "Sunlight (AM1.5G) offers 9.6 mA/cm² above the band gap of 2.26 eV, of which a film 500 nm thick on a mirror, with no reflection at its front, absorbs 5.7 by direct transitions. With only the radiative loss of a perfect absorber with that gap, a film's efficiency would be 10.3%.", "The remaining notes are on the crystal's structure and ground state.", "Another structure of this formula, one built by analogy with a form of Ag₃AsS₃, in space group C2/c, lies 28 meV per atom below the crystal."]}, "run_times": {"this_property": ["HSE06 single point with band energies (28 atoms, 20 k-points, bands at 8 k-points): 68 s on 32 vCPUs (Intel Xeon).", "r²SCAN single point with independent-particle optics (28 atoms, 30 k-points, 272 bands, k·p interpolation between the k-points): 4.8 min on 4 vCPUs (Intel Xeon).", "r²SCAN single point with independent-particle optics (28 atoms, 30 k-points, 1 k-point for the optics, 46 empty bands): 26 s on 16 vCPUs (Intel Xeon).", "Together these used 62 vCPU-minutes."]}}